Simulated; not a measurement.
{"formula": "BaSiF6", "space_group": "R-3m", "property": "point defect", "of": {"defect": "P on Si's site"}, "method": {"name": "r²SCAN supercell at one k-point, searched from several starting structures in PBEsol, corrected for its size, and set against HSE06's band edges", "program": "VASP 6.6.1, with our DFT code for the band edges and the permittivity, and pydefect 0.10.1 for the correction", "known_error": "Twenty donors' levels were 0.15 eV from measured ones on average, but the seven deeper than 0.1 eV were 0.4 off and the worst 1.4; formation energies were 0.5 eV off for Schottky and Frenkel pairs, nearly all in halides, and a like calculation of neutral oxygen vacancies was 0.8 eV off."}, "notes": ["Charges from +1 to −1 were calculated, in a supercell of 64 atoms whose images lie 9.5 Å apart. There, at one mean-value k-point, away from Γ, VASP relaxed ten defect structures with PBEsol, and then, with r²SCAN, the best at each charge that the defect held. A relaxation stops, often at its first step in the second functional, once it is predicted to gain under 4 meV more in the first or 8 meV in the second, and that gain is counted. One that runs out of steps may have up to 50 meV left. The size correction (after Kumagai and Oba) uses a static permittivity of 7.1 to 7.4 by axis.", "The remaining notes are on the crystal's structure and ground state.", "The gap of a halide in r²SCAN is typically 25 to 35% too narrow, by our tests."], "caution": "Some of these results are doubtful; see the notes after them.", "values": {"host_band_gap_eV": 10.16, "stable_charges": [1, -1], "transition_levels": [{"charges": "+1/-1", "above_valence_band_eV": 6.69, "below_conduction_band_eV": 3.48}], "formation_energy_with_fermi_level_at_valence_band_top_eV": {"+1": -4.93, "0": 2.58, "-1": 8.45}, "formation_energy_with_fermi_level_in_mid_gap_eV": 0.15, "growth_for_these_energies": {"favours_the_defect": "most", "chemical_potentials_from_elements_at_0_K_eV": {"P": 0.0, "Si": -4.12}, "in_equilibrium_with": ["elemental P", "solid BaF₂ from the Materials Project", "solid Ba(PF₆)F (structure by analogy)"]}}, "structure": {"cell": {"a": 7.199, "c": 6.981}, "sites": [["Ba", "3a", 0, 0, 0], ["Si", "3b", 0, 0, 0.5], ["F", "18h", 0.1099, 0.8901, 0.643]], "relaxed_in": "r²SCAN", "starting_structure": "a measured one from the Crystallography Open Database"}, "ground_state": {"method": "r²SCAN", "program": "our DFT code", "energy_above_hull_meV_per_atom": 0, "magnetic_order": "none"}, "notes_on_the_results": {"notes": ["Aligned by the mean electrostatic potential, HSE06's valence-band top lies 1.15 eV below r²SCAN's, and its conduction-band bottom 0.25 eV above r²SCAN's, whose gap is 8.77 eV with the supercell's settings. Unless it is said below, a deep level stays put while those edges move, so its depth changes by that edge's shift.", "The level (+1/−1) takes more than one electron at once (negative U), and there the charge 0 lies 0.83 eV higher.", "At a charge of +1, it has 6 F at 1.62 Å, where Si had 6 F at 1.69 Å. At a charge of −1, it has 4 F at 1.68 to 1.97 Å, where Si had 6 F at 1.69 Å (of which 2 F are now 2.28 to 2.36 Å away), and 2 F atoms have moved 0.7 to 0.8 Å away from the defect's site.", "F₂ is taken as no richer than at 1000 K and 1 bar, and all else is at 0 K. With the Fermi level less than 4.93 eV above the valence-band top, or less than 1.72 eV below the conduction-band bottom, its energy is below zero, so it would form until it had pushed the Fermi level back.", "Only the nearest neighbours are listed, so longer bonds may be left out. HSE06 often makes so wide a gap too narrow, by a few tenths of an eV or, in the widest, by over 2 eV, so levels may lie further from one edge or both than is given, and one just inside the true gap may be missed. The edges' error also passes into the formation energies of charged states, and of those with a shallow or localised carrier."]}, "run_times": {"this_property": ["Our DFT code, r²SCAN single point (8 atoms, 100 k-points): 5 s on 4 vCPUs (AMD EPYC).", "Our DFT code, HSE06 single point (8 atoms, 54 k-points): 10 s on 16 vCPUs (AMD EPYC).", "Our DFT code, r²SCAN single point with band energies (8 atoms, 160 k-points, bands at 4 k-points): 6 s on 4 vCPUs (AMD EPYC).", "Our DFT code, r²SCAN DFPT Γ-point phonons, permittivity and Born charges with their ground state (8 atoms, 100 k-points, further k-points of its own for the field's response): 11 s on 16 vCPUs (AMD EPYC).", "pydefect, finite-size charge corrections, 9 runs: 2 to 3 s each on 4 vCPUs (AMD EPYC), summing to 21 s.", "Its runs, timed or not, include those on the perfect crystal, and any on an element, but not those behind its hull of competing phases."]}}